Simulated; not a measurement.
{"formula": "RbCu(CO3)2", "space_group": "R-3", "property": "effective masses", "method": {"name": "r²SCAN without spin–orbit coupling or phonons, as the bare bands' conductivity masses, averaged over each edge's carriers at 300 K", "program": "The DFT code and BoltzTraP2 26.3.1"}, "notes": ["A carrier's mass is the harmonic mean over directions.", "The distance to the next band is the least at one k-point, among the states within 0.1 eV of the edge.", "A density-of-states mass is that of one band with both spins which would hold as many carriers.", "The moments are held in their order, which a real crystal may have lost at 300 K. Another order, even of nearly the same energy, can halve or double a heavy mass.", "Values are capped at 50 mₑ. A heavier mass is only rough, and the interpolation's noise can make it far too light.", "Coordinates of k are in the reciprocal axes of the conventional cell.", "The remaining notes are on the crystal's structure and ground state.", "r²SCAN can choose the wrong magnetic order, or give one to a crystal that really has none."], "caution": "Some of these results are doubtful; see the notes after them.", "structure": {"cell": {"a": 4.747, "c": 19.609}, "sites": [["Rb", "3a", 0, 0, 0], ["Cu", "3b", 0, 0, 0.5], ["C", "6c", 0, 0, 0.2224], ["O", "18f", 0.0388, 0.2875, 0.2249]], "relaxed_in": "r²SCAN", "starting_structure": "a calculated one from the Alexandria database"}, "values": {"electron_mass_mₑ": 14, "electron_masses_by_direction_mₑ": {"in the ab plane": 10, "along c": 43}, "electron_density_of_states_mass_mₑ": 18, "effective_density_of_conduction_states_at_300_K_per_cm3": 2e+21, "conduction_bottom_at": "near k = (0.4, −0.2, 1.2)", "distance_to_the_next_conduction_band_of_its_spin_eV": 0.0, "distance_to_the_conduction_bottom_of_the_other_spin_eV": 4.16, "hole_mass_mₑ": 3.9, "hole_masses_by_direction_mₑ": {"in the ab plane": 2.6, "along c": "over 50"}, "hole_density_of_states_mass_mₑ": 9.3, "effective_density_of_valence_states_at_300_K_per_cm3": 7.1e+20, "valence_top_at": "zone-boundary point k = (0.5, 0, 0.5)", "distance_to_the_next_valence_band_of_its_spin_eV": 0.1, "distance_to_the_valence_top_of_the_other_spin_eV": 0.01}, "ground_state": {"method": "r²SCAN", "program": "dft", "energy_above_hull_meV_per_atom": 16, "magnetic_order": "ferromagnetic", "kind_of_order_is_decided_in_this_method": false}, "notes_on_the_results": {"notes": ["Holes, whose edge lies at the zone-boundary point k = (0.5, 0, 0.5): 2.64 mₑ in the ab plane and 52 along c, with a harmonic mean of 3.86. Their density-of-states mass, that of one band with both spins which would hold as many carriers as all their valleys do, is 9.31 mₑ. At the edge's own wavevector, the next band of its spin lies 0.44 eV lower. Among the states within 0.1 eV of the edge, that vertical distance falls to about 0.10 eV. The other spin's edge lies about 0.01 eV lower.", "HSE06 puts the conduction bottom near k = (0.44, −0.22, 1.33), so the electrons' masses may differ from these.", "HSE06 puts the valence top at zone-boundary point k = (0, 0.5, 1), so the holes' masses may differ from these.", "The gap of these bands, 1.09 eV, is well under HSE06's, 2.04, but HSE06 can overstate the gaps of such compounds, so either may be the nearer.", "The remaining notes are on the crystal's structure and ground state.", "The magnetic order is undecided, since the lowest states are too close to rank with confidence.", "Without a U, the gap in r²SCAN of a compound with moments on an open d shell can be several times too narrow."], "on_the_method": {"known_error": "We have no test on magnets or on bands as narrow as its electrons' and holes', whose masses depend strongly on the functional, and whose real carriers often hop as small polarons."}}, "run_times": {"this_property": ["r²SCAN single point with band energies, 5 runs (10 atoms, 338 k-points, spin-polarised): from 9 s (bands at 1 k-point) to 40 s (bands at 304 k-points) on 16 vCPUs (Intel Xeon), summing to 2.1 min.", "BoltzTraP2, band interpolation and Boltzmann transport (10 atoms, 6 bands, 350 irreducible k-points): 6 s on 4 vCPUs (AMD EPYC).", "Together these used 33 vCPU-minutes."]}}